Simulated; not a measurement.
{"formula": "SrMgPd5P2", "space_group": "P4/mmm", "property": "optical response and colour of a metal", "method": {"name": "r²SCAN", "program": "dft", "known_error": "In our tests on 21 metals, its reflectance near 633 nm missed the measured one by 4 percentage points in the median, but by 19 to 28 in copper, TiN and AuAl₂, and in an earlier test by 38 in VN."}, "notes": ["The spectrum is that of independent particles, without local fields or spin–orbit coupling. The free electrons' damping isn't calculated, but taken as 0.1 eV. The transitions between bands are smeared by 0.1 eV, and their lifetimes, which would smooth peaks and dips, are left out.", "A reflectance is a flat surface's at normal incidence, and the colour is that of its mirror reflection in daylight. They and ε are means over polarisations. The film is free-standing and has that mean ε, and the sunlight is AM1.5G. The sphere is far smaller than the wavelength, and a value for a range is a mean over photon energy.", "The lowest plasmon is taken as the first energy at which ε₁ rises through zero with an ε₂ under 2, or under 5 if that zero is sharp. The strongest peak of energy loss can lie far higher. Over 8 eV ε₁ often grazes zero, so the plasmon can be many eV wide, and another zero could have counted. Its energy hasn't been tested against measurement."], "values": {"unscreened_plasma_energy_of_free_electrons_eV": 3.45, "least_unscreened_plasma_energy_over_polarisations_eV": 3.3, "polarisation_of_plasmon_and_onset": "none, as they are those of the mean ε", "lowest_plasmon_eV": 13.69, "interband_onset_eV": null, "reflectance_percent": {"450 nm": 55, "550 nm": 57, "633 nm": 63, "650 nm": 63}, "permittivity_at_633_nm": {"ε1": -8.6, "ε2": 21}, "interband_ε2": {"0.5 eV": 47, "0.75 eV": 49, "1 eV": 38, "1.25 eV": 35, "1.5 eV": 31, "2 eV": 19, "3 eV": 8.4, "5 eV": 5.0}, "plasmonic_quality_−ε1/ε2_at_633_nm": 0.42, "colour_CIELAB": {"L*": 81, "a*": 2, "b*": 3, "C*": 4}, "sunlight_absorbed_by_an_opaque_piece_percent": 39, "daylight_through_a_10_nm_film_percent": 26, "width_of_hyperbolic_range_eV": 0.0, "absorption_of_a_small_sphere_in_water_um2_per_um3": {"400 to 700 nm": 20, "700 to 1350 nm": 4.6}, "mean_interband_ε2_from_800_to_2500_nm": 40}, "structure": {"cell": {"a": 4.172, "c": 8.439}, "sites": [["Sr", "1a", 0, 0, 0], ["Mg", "1b", 0, 0, 0.5], ["Pd", "1d", 0.5, 0.5, 0.5], ["Pd", "4i", 0, 0.5, 0.2807], ["P", "2h", 0.5, 0.5, 0.1349]], "relaxed_in": "r²SCAN", "starting_structure": "a guess, made by putting other elements into another crystal's structure, and relaxing or resizing it with learned potentials"}, "ground_state": {"method": "r²SCAN", "program": "dft", "energy_above_hull_meV_per_atom": 0, "magnetic_order": "none"}, "notes_on_the_results": {"notes": ["The free electrons' plasma energy is 3.45 eV (3.5 across c and 3.3 along c). The mean ε₁ first rises through zero at 0.48 eV, but with an ε₂ of 56 that is too damped to count as a plasmon. The lowest zero that is sharp, or has little loss, is the plasmon at 13.69 eV.", "Up to 8 eV, the mean ε₂ of the transitions between bands has a local peak of 49 at 0.6 eV. It is already over 1 at 0.3 eV, the lowest energy that is looked at, so no onset is given. A clear window, in which it stays under 1 just above the plasmon, is looked for only where the plasmon lies under 5 eV.", "At 633 nm, depending on the polarisation, it reflects 59% across c and 69% along c, a contrast of 9 points by the unrounded values.", "The absorption of a small sphere of it in water has no strong, clear peak between 0.5 and 5 eV, but rises to 66 μm² per μm³ by 5 eV. The sphere's plasmon needs ε₁ near −3.5 and a small ε₂.", "From 0.78 eV to 1.53 eV, ε₁ is negative for one polarisation and positive for another, and that is the widest of several such stretches. But to count as hyperbolic it has to be larger in size than ε₂ in both, and no such range is 0.05 eV wide. Within that stretch it comes nearest at 0.96 eV, where ε is −4.8 + 38i across c and 9.6 + 49i along c."]}, "run_times": {"this_property": ["r²SCAN single point with independent-particle optics (9 atoms, 432 k-points, 136 bands, k·p interpolation between the k-points): 2.0 min on 4 vCPUs (AMD EPYC)."]}}